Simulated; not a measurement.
{"formula": "LiGaSi2O6", "space_group": "C2/c", "property": "surface energy and band edges", "of": {"face": "(1 1 0)", "termination": "O, with GaO at 0.45 Å beneath it as cut"}, "method": {"name": "r²SCAN on a slab, with HSE06 for the band edges that are marked so", "program": "dft", "known_error": "In our tests on ten faces, ionisation energies were on average 0.4 eV off in HSE06 and 0.8 in r²SCAN, and up to 1.1 and 1.7 too low (MgO), and seven faces' affinities 0.3 and 0.4 eV off on average, and up to 0.9 and 1.2; the surface energy is untested."}, "notes": ["The band edges are the crystal's own, and leave out the face's states in the gap.", "The cut breaks 12.2 Ga–O (1.99 to 2.09 Å) and 6.1 Li–O (2.03 Å) bonds per nm², for the two new faces together.", "The slab is bare and stoichiometric. A learned potential (PET-OMat) chose its cut and starting positions, from which r²SCAN relaxed it, with its middle held. A reconstruction may have been missed.", "The remaining notes are on the crystal's structure and ground state.", "The gap in r²SCAN is typically 20 to 30% too narrow, by our tests."], "values": {"surface_energy_J_per_m2": 0.82, "ionisation_energy_eV": 8.49, "electron_affinity_eV": 3.11, "ionisation_energy_hse06_eV": 9.29, "electron_affinity_hse06_eV": 2.78, "gap_at_face_eV": 4.75, "filled_surface_states_above_valence_top_eV": 0.47, "empty_surface_states_below_conduction_bottom_eV": 0.16, "tensile_surface_stress_averaged_over_directions_N_per_m": 2.7, "outer_atoms_move_out_from_slab_middle_A": {"O": 0.1}}, "structure": {"cell": {"a": 9.563, "b": 8.594, "c": 5.274, "beta": 110.34}, "sites": [["Li", "4e", 0, 0.243, 0.25], ["Ga", "4e", 0, 0.5987, 0.25], ["Si", "8f", 0.2026, 0.0912, 0.7383], ["O", "8f", 0.114, 0.4159, 0.1444], ["O", "8f", 0.133, 0.2616, 0.6707], ["O", "8f", 0.1432, -0.0034, 0.4537]], "relaxed_in": "r²SCAN", "starting_structure": "a measured one from the Crystallography Open Database", "slab": {"atoms": 60, "thickness_A": 18.6, "surface_cell": {"a": 5.27, "b": 6.43, "gamma": 75.0}}}, "ground_state": {"method": "r²SCAN", "program": "dft", "energy_above_hull_meV_per_atom": 13, "magnetic_order": "none"}, "run_times": {"this_property": ["The learned potential PET-OMat, first guess at the structure, which DFT may not use (20 atoms): 9 s on 4 vCPUs (AMD EPYC).", "The learned potential PET-OMat, screening and relaxations of candidate slabs, 4 runs: from 4.4 min (at most 128 atoms, 1 face) to 11 min (at most 128 atoms, 14 faces) on 16 vCPUs, summing to 26 min.", "r²SCAN relaxation in a fixed cell, 7 runs (cell with vacuum): from 10 s (40 atoms, 12 k-points, 5 steps) to 68 s (100 atoms, 8 k-points, 11 steps) on 16 vCPUs (AMD EPYC), summing to 3.9 min.", "r²SCAN single point, 9 runs (cell with vacuum): from 13 s (60 atoms, 6 k-points) to 43 s (100 atoms, 12 k-points) on 16 vCPUs (AMD EPYC), summing to 3.5 min.", "r²SCAN single point, 4 runs: from 10 s (20 atoms, 4×4×4 k-mesh) to 18 s (40 atoms, 6 k-points, cell with vacuum) on 4 vCPUs (AMD EPYC), summing to 54 s.", "r²SCAN single point with band energies, 3 runs (cell with vacuum): from 32 s (60 atoms, 16 k-points, bands at 29 k-points) to 2.1 min (100 atoms, 12 k-points, bands at 22 k-points) on 16 vCPUs (AMD EPYC), summing to 3.8 min.", "r²SCAN single point with band energies, 2 runs (20 atoms, bands at 1 k-point): 8 s (30 k-points) and 9 s (36 k-points) on 4 vCPUs (AMD EPYC).", "HSE06 single point with band energies (20 atoms, 30 k-points, bands at 1 k-point): 13 s on 16 vCPUs (AMD EPYC).", "HSE06 single point, 2 runs (6 k-points, cell with vacuum): 36 s (40 atoms) and 66 s (60 atoms) on 16 vCPUs (AMD EPYC).", "Together these used 10 vCPU-hours.", "These runs were for 4 cuts of its faces together."]}}